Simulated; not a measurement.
{"formula": "HfTiAsP", "space_group": "P-6m2", "property": "orbital make-up of the electronic states", "method": {"name": "r²SCAN, with Löwdin's projections of the states", "program": "our DFT code", "known_error": "In our tests on 61 crystals, our DFT code and VASP agreed within 0.05 eV on a centre and 1 point on a share nine times in ten, but another choice of orbitals often changes a share by 10 to 60% of itself, and typically moves a centre by 0.1 eV, or by 0.3 for an early metal's d and 0.7 for a metal's p."}, "notes": ["Our DFT code projects the states on free atoms' orbitals, made orthogonal by Löwdin's method, and our own script averages over energy, so counts and shares are approximate.", "A shell's centre is the mean energy of the middle 80% of its filled states, over all its element's atoms, and its marks are the means around their 10% and 90% points. Its count includes its share of the bonds, so a formally empty shell has one too.", "Energies are from the Fermi level, and states are counted down to −17 eV. A shell may have gaps between its marks, so its centre is a mean and needn't be a level. Weight in a distant band can pull a mark far out, and the centre too.", "Densities of states are of both spins, and are converged to about 5%, except beside narrow peaks and in dips. Those at the Fermi level are averaged over about 0.1 eV, so beside a steep edge they take in its tail.", "The rest of the states lies in shells that aren't named, such as most elements' outer s, or in no orbital, as between the atoms. Most metals' empty p shells aren't projected on, so their neighbours' counts and shares take in part of that weight.", "These states are calculated without spin–orbit coupling, which would split Hf 5d."], "values": {"filled_shells": {"Hf 5d": {"electrons_per_atom": 3.2, "centre_eV": null, "lower_mark_eV": null, "upper_mark_eV": -0.6}, "Ti 3d": {"electrons_per_atom": 3.0, "centre_eV": -2.53, "lower_mark_eV": -6.6, "upper_mark_eV": -0.4}, "As 4s": {"electrons_per_atom": 1.6, "centre_eV": -11.44, "lower_mark_eV": -12.5, "upper_mark_eV": -9.6}, "As 4p": {"electrons_per_atom": 3.8, "centre_eV": -3.46, "lower_mark_eV": -5.6, "upper_mark_eV": -1.8}, "P 3p": {"electrons_per_atom": 3.8, "centre_eV": -4.34, "lower_mark_eV": -6.0, "upper_mark_eV": -2.8}}, "states_at_the_fermi_level_per_eV_per_atom": 0.31, "mean_states_per_eV_per_atom_in_ranges_from_the_fermi_level": {"−1.5 to 0 eV": 0.36, "−0.3 to 0 eV": 0.3, "0 to 0.3 eV": 0.3, "0 to 1.5 eV": 0.68}, "shares_at_the_fermi_level_percent": {"Ti 3d": 59, "Hf 5d": 30, "As 4p": 3, "P 3p": 2, "the rest": 5}, "states_at_the_fermi_level_per_eV_per_atom_of_its_element": {"Hf 5d": 0.38, "Ti 3d": 0.75, "As 4s": 0.004, "As 4p": 0.038, "P 3p": 0.028}}, "structure": {"cell": {"a": 3.642, "c": 12.187}, "sites": [["Hf", "2g", 0, 0, 0.3565], ["Ti", "2h", "1/3", "2/3", 0.1333], ["As", "1a", 0, 0, 0], ["As", "1d", "1/3", "2/3", 0.5], ["P", "2i", "2/3", "1/3", 0.2374]], "relaxed_in": "r²SCAN", "starting_structure": "a calculated one from the Open Quantum Materials Database"}, "ground_state": {"method": "r²SCAN", "program": "our DFT code", "energy_above_hull_meV_per_atom": 6, "magnetic_order": "none"}, "notes_on_the_results": {"notes": ["Part of Hf 5d lies far down, among the s bands, which pull its lower mark down to −9.4 eV, and can pull its centre too, which comes out at −3.56 eV, so neither is given as a value.", "Within 1.5 eV of the Fermi level the density of states, per eV and atom and averaged over about 0.1 eV, is highest (1.41) at the upper end of that range. Within 1.5 eV of the Fermi level it is lowest (0.24) at −1.40 eV."]}, "run_times": {"this_property": ["Our DFT code, r²SCAN single point with density of states (8 atoms, 363 k-points, 2,646-point k-mesh for the density of states): 65 s on 4 vCPUs (AMD EPYC)."]}}